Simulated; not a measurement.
{"formula": "Sr3CoSb2O9", "space_group": "C2/m", "property": "lattice thermal conductivity", "of": {"temperature_K": 300}, "method": {"name": "harmonic phonons by finite displacements in r²SCAN+U", "program": "Our DFT code for the forces and phonopy 4.13 for the interpolation, with our own scripts for the force constants and sums", "known_error": "In our tests of r²SCAN, 11 of 136 crystals with a measured structure had an imaginary mode, and in 7 crystals whose lowest mode was at 20i to 73i cm⁻¹, VASP's lay within 9 cm⁻¹ of it."}, "notes": ["Its magnetic state has less symmetry than its space group, as has any distortion that comes with it, which can split modes, and where it makes two kinds of one named point, the softer is listed.", "Wavevectors q are in the reciprocal axes of the conventional cell.", "The values leave out spin–orbit coupling.", "The remaining notes are on the crystal's structure and ground state.", "In our tests on oxides, the gap in r²SCAN with a U missed measured ones by 0.5 eV on average, and was about as often too wide as too narrow.", "r²SCAN+U can choose the wrong magnetic order, or give one to a crystal that really has none.", "With a U, an order of the d orbitals can distort a crystal far more than it really does."], "caution": "Some of these results are doubtful; see the notes after them.", "structure": {"cell": {"a": 17.753, "b": 8.124, "c": 5.617, "beta": 108.32}, "sites": [["Sr", "4g", 0, 0.2325, 0], ["Sr", "8j", 0.1732, 0.2422, 0.6749], ["Co", "4i", 0.1668, 0, 0.1674], ["Sb", "2c", 0, 0, 0.5], ["Sb", "2d", 0, 0.5, 0.5], ["Sb", "4i", 0.3345, 0, 0.8332], ["O", "4h", 0, 0.2559, 0.5], ["O", "4i", 0.0668, 0, 0.8474], ["O", "4i", 0.0942, 0, 0.3942], ["O", "4i", 0.2415, 0, 0.9499], ["O", "4i", 0.2681, 0, 0.4824], ["O", "4i", 0.4022, 0, 0.2111], ["O", "4i", 0.4379, 0, 0.7392], ["O", "8j", 0.1606, 0.2611, 0.1577]], "relaxed_in": "r²SCAN+U (U = 2.3 eV on Co)", "starting_structure": "a calculated one from the Materials Project"}, "values": {"conductivity_W_per_m_K": null}, "ground_state": {"method": "r²SCAN+U", "program": "our DFT code", "energy_above_hull_meV_per_atom": 0, "magnetic_order": "antiferromagnetic"}, "notes_on_the_results": {"notes": ["No conductivity was calculated, since the Boltzmann equation needs every phonon to be real.", "There are imaginary modes at 3 of the 6 wavevectors that were calculated. The lowest calculated mode is 67i cm⁻¹ at q = (0, 0, 1/2). It has 84% of its kinetic energy on O and 16% on Sr. O moves furthest. So the crystal would distort at 0 K, unless zero-point motion prevents it. Heat can make such a structure stable, which harmonic phonons can't show.", "Its d or f orbitals are ordered, and how its modes split depends on which of their states the search found.", "The remaining notes are on the crystal's structure and ground state.", "The crystal's relaxation began in space group Immm with 30 atoms in the primitive cell, and didn't keep that symmetry."]}, "run_times": {"this_property": ["Our DFT code, r²SCAN+U single point, 417 runs (spin-polarised): from 60 s (60 atoms, 36 k-points) to 16 min (120 atoms, 18 k-points) on 16 vCPUs, summing to 32 h.", "Our DFT code, PBEsol+U single point, 2 runs (60 atoms, 15 k-points, spin-polarised): 37 to 40 s each on 16 vCPUs (Intel Xeon).", "Our DFT code, PBEsol+U search for the lowest filling of the orbitals (60 atoms, 6 k-points, spin-polarised, light settings): 8.6 min on 16 vCPUs (Intel Xeon).", "Our DFT code, PBEsol+U relaxation, 2 runs (60 atoms, spin-polarised): 1.8 min (15 k-points, 6 steps) and 1.9 min (60 k-points, 2 steps) on 16 vCPUs (Intel Xeon).", "Our DFT code, PBEsol+U single point with band energies, 3 runs (60 atoms, 60 k-points, spin-polarised): from 2.4 min (bands at 15 k-points) to 3.0 min (bands at 20 k-points) on 16 vCPUs (Intel Xeon), summing to 8.3 min.", "Our DFT code, PBEsol+U DFPT permittivity and Born charges with their ground state (60 atoms, 36 k-points, 128-point k-mesh for the field's response in a reduced basis, spin-polarised): 43 min on 32 vCPUs (Intel Xeon).", "phonopy, phonon spectrum and thermal properties from given force constants (30 atoms): 14 s on 4 vCPUs (AMD EPYC).", "phonopy, phonon density of states from given force constants (30 atoms): 6 s on 4 vCPUs (AMD EPYC).", "Together these used 535 vCPU-hours."]}}